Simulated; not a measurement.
{"formula": "CaS3O10", "space_group": "P2_1/c", "property": "Seebeck coefficient against doping and temperature", "of": {"carriers": "holes"}, "method": {"name": "Boltzmann equation at a constant relaxation time, on r²SCAN's bands with spin–orbit coupling", "program": "The DFT code and BoltzTraP2 26.3.1", "known_error": "In our only tests with gaps over 1 eV in r²SCAN, on three oxides and TiCoSb, whose gaps reach 2.2 eV, it fell short of all 14 measured coefficients, typically by a third. Our checks add no k-points between the lines that a note describes, so a value can occasionally be off by several times what they show, above all where many bands cross near an edge, as in a supercell."}, "notes": ["Each mass is that of one parabolic band with as many holes and the same conductivity or Seebeck coefficient.", "While one sign of carrier conducts, the coefficient depends on how the relaxation time changes with energy, and not on its length. The second set of values has scattering in proportion to the density of states, which in doped crystals missed measurements by more, nearly always falling short, and sometimes had the wrong sign.", "The highest power factor is sought among the dopings of 10¹⁷ to 10²¹ per cm³ that give the coefficient the carriers' own sign, and leave the Fermi level within 0.5 eV of the gap.", "Doping only moves the Fermi level in the static crystal's bands, which is crude at 10²¹ per cm³. Phonon drag and polarons are left out, and whether the crystal can be so doped or so heated isn't calculated.", "The remaining notes are on the crystal's structure and ground state.", "The gap in r²SCAN is typically 20 to 30% too narrow, by our tests."], "caution": "Some of these results are doubtful; see the notes after them.", "values": {"net_doping_per_cm3": [1e+18, 1e+19, 1e+20, 1e+21], "seebeck_coefficient_microvolt_per_K": {"300 K": [722, 523, 324, 121], "600 K": [759, 560, 362, 158], "900 K": [786, 588, 389, 188]}, "seebeck_coefficient_with_scattering_by_density_of_states_microvolt_per_K": {"300 K": [721, 522, 324, 125], "600 K": [762, 564, 365, 162], "900 K": [786, 587, 388, 187]}, "seebeck_coefficient_by_axis_microvolt_per_K": {"best conducting": {"300 K": [null, null, null, null], "600 K": [null, null, null, null], "900 K": [null, null, null, null]}, "second": {"300 K": [721, 522, 323, 117], "600 K": [763, 565, 366, 165], "900 K": [793, 594, 396, 196]}, "third": {"300 K": [null, null, null, null], "600 K": [null, null, null, null], "900 K": [null, null, null, null]}}, "conductivity_over_relaxation_time_1e18_per_ohm_m_s": {"300 K": [null, null, null, null], "600 K": [null, null, null, null], "900 K": [null, null, null, null]}, "conductivity_over_relaxation_time_by_axis_1e18_per_ohm_m_s": {"best conducting": {"300 K": [null, null, null, null], "600 K": [null, null, null, null], "900 K": [null, null, null, null]}, "second": {"300 K": [0.0027, 0.027, 0.26, 2.2], "600 K": [0.0016, 0.016, 0.16, 1.4], "900 K": [0.0011, 0.011, 0.11, 1.0]}, "third": {"300 K": [null, null, null, null], "600 K": [null, null, null, null], "900 K": [null, null, null, null]}}, "fermi_level_below_the_valence_band_top_eV": {"300 K": [-0.18, -0.12, -0.06, 0.01], "600 K": [-0.39, -0.27, -0.15, -0.02], "900 K": [-0.62, -0.45, -0.27, -0.08]}, "conductivity_mass_in_electron_masses": {"300 K": [null, null, null, null], "600 K": [null, null, null, null], "900 K": [null, null, null, null]}, "seebeck_mass_in_electron_masses": {"300 K": [5.9, 5.8, 5.7, 4.5], "600 K": [3.9, 3.9, 3.9, 3.3], "900 K": [3.2, 3.2, 3.2, 2.9]}, "highest_power_factor_over_relaxation_time_1e10_W_per_m_K2_s": {"300 K": null, "600 K": null, "900 K": null}, "doping_at_that_power_factor_per_cm3": {"300 K": null, "600 K": null, "900 K": null}, "seebeck_coefficient_at_that_power_factor_microvolt_per_K": {"300 K": null, "600 K": null, "900 K": null}, "gap_of_these_bands_eV": 5.98}, "structure": {"cell": {"a": 8.425, "b": 9.075, "c": 12.935, "beta": 128.83}, "sites": [["Ca", "4e", 0.2259, 0.2253, 0.0228], ["S", "4e", 0.0556, 0.0763, 0.2128], ["S", "4e", 0.2961, 0.612, 0.1388], ["S", "4e", 0.3533, 0.6645, 0.502], ["O", "4e", 0.0078, 0.5759, 0.6728], ["O", "4e", 0.0918, 0.6552, 0.0795], ["O", "4e", 0.1182, 0.1609, 0.1497], ["O", "4e", 0.1646, 0.1045, 0.3511], ["O", "4e", 0.1784, 0.6497, 0.3488], ["O", "4e", 0.3196, 0.5644, 0.5716], ["O", "4e", 0.328, 0.0423, 0.6338], ["O", "4e", 0.3299, 0.6721, 0.0273], ["O", "4e", 0.4526, 0.6863, 0.26], ["O", "4e", 0.4608, 0.1578, 0.9793]], "relaxed_in": "r²SCAN", "starting_structure": "a calculated one from the Materials Project"}, "ground_state": {"method": "r²SCAN", "program": "dft", "energy_above_hull_meV_per_atom": 0, "magnetic_order": "none"}, "notes_on_the_results": {"notes": ["The holes are so heavy that they may hop rather than move in bands, which the calculation assumes.", "The bands have a gap of 5.98 eV, against a gap of 5.98 eV without spin–orbit coupling.", "Within 0.3 eV of their top, the valence bands have maxima at the zone-boundary point k = (0.5, 0, 0) (one valley), at the zone-boundary point k = (0, 0.5, 0.5) (one valley, 0.06 eV lower), at Γ (one valley, 0.16 eV lower), at the zone-boundary point k = (0.5, 0, −0.5) (one valley, 0.17 eV lower) and further off at other points. Here k is in the reciprocal axes of the conventional cell. Valleys with a barrier of under 15 meV between them count as one. Where two bands cross, the interpolation can make the crossing look like a valley.", "The sums count the calculated bands' states within 1.2 eV of the band edges, with BoltzTraP2's limit on the Fermi function's argument (fd._FD_XMAX) set to 60. For the second set, our script finds the mean squared velocity at each energy in bins of 0.005 meV, on up to eight randomly shifted k-meshes.", "BoltzTraP2 interpolated the bands from 167 k-points that symmetry leaves distinct, and misses further points near the edges by about 2 meV. The crystal's lattice planes lie up to 10.1 Å apart, so each k-point near a band edge was put on a line of 12 across the zone, at right angles to those planes. As a check, the sums were repeated with lines of half as many, and with a Fourier series that is smoother from one line to the next, each time with other random shifts. That changes the given tables of Seebeck coefficients and conductivities by 5% or less, with a coefficient's size taken as at least 86 μV/K and at most 500. Any that it changes by over 5%, or doesn't give, is null, as is an axis's coefficient wherever its conductivity is. So is any mass or power factor that rests on one, or itself changes by over 10%, or whose best doping isn't settled.", "The values without an axis are for grains of all orientations side by side. In so low a symmetry the axes are the conductivity's principal ones, which are found anew at each doping and temperature. It can conduct under 5% as well along the third as it does at best, so the coefficient there is of little use."]}, "run_times": {"this_property": ["r²SCAN+SOC single point with band energies, 2 runs (56 atoms, 12 k-points): 82 s (bands at 20 k-points) and 3.2 min (bands at 46 k-points) on 16 vCPUs (Intel Xeon).", "r²SCAN+SOC single point with band energies, 2 runs (56 atoms, 12 k-points): 3.1 min (bands at 67 k-points) and 3.1 min (bands at 68 k-points) on 16 vCPUs (Intel Xeon).", "BoltzTraP2, band interpolation and Boltzmann transport, 3 runs (56 atoms, 26 bands): from 21 s (86 irreducible k-points) to 26 s (167 irreducible k-points) on 4 vCPUs (AMD EPYC), summing to 70 s.", "BoltzTraP2, band interpolation and search for valleys (56 atoms, 26 bands, 38 irreducible k-points): 2 s on 4 vCPUs (Intel Xeon).", "Together these used 2.9 vCPU-hours."]}}